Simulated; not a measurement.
{"formula": "Ba2TiOF6", "space_group": "Cc", "property": "point defect", "of": {"defect": "Ba vacancy", "site": ["Ba", "4a", 0, 0.1203, 0]}, "method": {"name": "HSE06 supercell at one k-point, with the atoms held where r²SCAN left them after a search in PBEsol, and corrected for its size", "program": "VASP 6.6.1, with our DFT code for the band gap and the permittivities, and pydefect 0.10.1 for the correction", "known_error": "This sort of defect wasn't checked systematically, but donors' levels deeper than 0.1 eV were 0.3 eV from measured ones on average, and anion vacancies' 0.5 eV; it binds localised holes less deeply than our study in r²SCAN, by up to 2 eV in the widest gaps."}, "notes": ["VASP then ran HSE06 on six of the defect's structures and on the perfect cell, with the atoms held. Those are the states that were stable in r²SCAN or might become so, and the hybrid hasn't tested any other charge. The valence-band top is the perfect cell's highest level, moved by r²SCAN's step from its k-point to the true top, and the gap of 5.9 eV is HSE06's by our DFT code.", "Only the nearest neighbours are listed, so longer bonds may be left out.", "The remaining notes are on the crystal's structure and ground state.", "In a wide-gap oxide of Ti, V, Nb, Ta, Mo or W, the gap in r²SCAN is typically 0 to 15% below the measured edge of absorption, by our tests."], "caution": "Some of these results are doubtful; see the notes after them.", "values": {"host_band_gap_eV": 5.86, "stable_charges": [2, 1, 0, -2], "transition_levels": [{"charges": "+2/+1", "above_valence_band_eV": 0.96, "below_conduction_band_eV": 4.91}, {"charges": "+1/0", "above_valence_band_eV": 1.42, "below_conduction_band_eV": 4.44}, {"charges": "0/-2", "above_valence_band_eV": 1.98, "below_conduction_band_eV": 3.89}]}, "structure": {"cell": {"a": 11.411, "b": 9.306, "c": 7.224, "beta": 126.73}, "sites": [["Ba", "4a", 0, 0.1203, 0], ["Ba", "4a", 0.2027, 0.3265, 0.655], ["Ti", "4a", 0.3767, 0.0063, 0.569], ["O", "4a", 0.3723, 0.0632, 0.7934], ["F", "4a", 0.0018, 0.1456, 0.3719], ["F", "4a", 0.0584, 0.4053, 0.1771], ["F", "4a", 0.1872, 0.0863, 0.8903], ["F", "4a", 0.2814, 0.1823, 0.3906], ["F", "4a", 0.3165, 0.4585, 0.0477], ["F", "4a", 0.4769, 0.1687, 0.209]], "relaxed_in": "r²SCAN", "starting_structure": "a measured one from the Crystallography Open Database"}, "ground_state": {"method": "r²SCAN", "program": "our DFT code", "energy_above_hull_meV_per_atom": 7, "magnetic_order": "none"}, "notes_on_the_results": {"notes": ["Charges from +4 to −2 were calculated, in a supercell of 80 atoms whose images lie 11.4 Å apart. There, at one mean-value k-point, away from Γ, VASP relaxed 62 defect structures with PBEsol, and then, with r²SCAN, the best at each charge that the defect held. A relaxation stops, often at its first step in the second functional, once it is predicted to gain under 4 meV more in the first or 8 meV in the second, and that gain is counted. One that runs out of steps may have up to 50 meV left. The size correction (after Kumagai and Oba) uses a static permittivity of 10.6 to 13.0 by axis. Of two sites it is on the one that is lowest at a charge of −2, by 0.33 eV in PBEsol. Its other charges were started only there, and on another site its levels may differ.", "As the Fermi level rises through the gap, the defect's charge goes from +2 to +1, then 0, then −2. (+2/+1) lies 0.96 eV above the valence-band top and 4.91 eV below the conduction-band bottom. (+1/0) lies 1.42 eV above the valence-band top and 4.44 eV below the conduction-band bottom. (0/−2) lies 1.98 eV above the valence-band top and 3.89 eV below the conduction-band bottom. It takes more than one electron at once (negative U), and there the charge −1 lies 0.14 eV higher.", "Counting from the valence-band top, the study from r²SCAN's energies, in the same gap, has (+2/+1) at 0.75 eV; (+1/−1) unsettled at 1.40 eV; (−1/−2) at 2.42 eV. That study's energy at a charge of −1 isn't plain r²SCAN's, whose self-interaction tends to spread a carrier. The trapped hole's energy is taken from its orbital, as calculated in the same structure without that carrier.", "At a charge of −2, its 10 nearest F (at first 2.65 to 3.00 Å away) move by 0.1 to 0.6 Å outwards. At a charge of 0, one F atom nearby moves 1.2 Å away from the site, and then has 1 O at 1.47 Å. At a charge of +1, with one unpaired electron and 83% of the atoms' spin on one O, one F atom nearby moves 1.2 Å away from the site, and then has 1 O at 1.47 Å, while 2 other F atoms move 0.6 Å. At a charge of +2, one F atom nearby moves 1.3 Å, and then has 1 O at 1.46 Å, while one other F atom moves 1.2 Å away from the site, and 4 atoms have between them formed 2 F–O bonds of 1.46 Å.", "At a charge of +1, HSE06 leaves a force of 1.1 eV/Å, net of any in the perfect cell, on an atom, so that state might gain up to some tenths of an eV by relaxing. With self-interaction taken out, the study in r²SCAN traps a hole 2.42 eV from the valence-band top, at a charge of −1. Methods can differ by half an eV or more on such a carrier, even on one structure.", "At a charge of +4, +3, +2 and 0 at least one starting structure didn't settle, or rearranged the whole cell, and is left out. At a charge of 0 or above, the vacancy's holes can bond the anions around it in many ways. So further starting structures brought those anions together, or moved one towards the empty site. The most promising new structures, if any, were also relaxed in r²SCAN, and count where it finds them clearly lower. A still lower one isn't ruled out.", "In the study in r²SCAN, the last hole at a charge of +2 and +1 is bound hardly more deeply, if at all, than one that traps itself in the perfect crystal, which gains 1.62 eV with its self-interaction avoided. So it may belong or pass to the host, and those charges may not be stable. In such a compound of Ti, HSE06's gap may be too wide as well as too narrow, and the levels' depths err with it."]}, "run_times": {"this_property": ["Our DFT code, r²SCAN single point (20 atoms, 32 k-points): 17 s on 4 vCPUs (AMD EPYC).", "Our DFT code, HSE06 single point with band energies (20 atoms, 18 k-points, bands at 2 k-points): 73 s on 16 vCPUs (AMD EPYC).", "Our DFT code, r²SCAN single point with band energies (20 atoms, 60 k-points, bands at 4 k-points): 47 s on 4 vCPUs (AMD EPYC).", "Our DFT code, r²SCAN DFPT Γ-point phonons, permittivity and Born charges with their ground state (20 atoms, 32 k-points, further k-points of its own for the field's response): 53 s on 16 vCPUs (AMD EPYC).", "pydefect, finite-size charge corrections, 44 runs: 2 to 3 s each on 4 vCPUs, summing to 1.7 min.", "Its runs, timed or not, include those on the perfect crystal, and the semilocal search for the defect's structures."]}}